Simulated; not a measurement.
{"formula": "K2Cu3CdF12", "space_group": "R-3m", "property": "orbital make-up of the electronic states", "method": {"name": "r²SCAN, with Löwdin's projections of the states", "program": "our DFT code", "known_error": "In our tests on 61 crystals, our DFT code and VASP agreed within 0.05 eV on a centre and 1 point on a share nine times in ten, but another choice of orbitals often changes a share by 10 to 60% of itself, and typically moves a centre by 0.1 eV, or by 0.3 for an early metal's d and 0.7 for a metal's p."}, "notes": ["Our DFT code projects the states on free atoms' orbitals, made orthogonal by Löwdin's method, and our own script averages over energy, so counts and shares are approximate.", "A shell's centre is the mean energy of the middle 80% of its filled states, over all its element's atoms, and its marks are the means around their 10% and 90% points. Its count includes its share of the bonds, so a formally empty shell has one too.", "What a shell has below the lowest energy that is counted, as in the 2s bands of N, O and F, is left out, so its count can be short.", "In our tests against measurement (in arXiv:1505.05245 and arXiv:2007.11150), r²SCAN put the d states of Zn and Cd 1.6 to 3.2 eV too high.", "Energies are from the Fermi level, and states are counted down to −12 eV, or −17 for K 3p and Cd 4d. A shell may have gaps between its marks, so its centre is a mean and needn't be a level. Weight in a distant band can pull a mark far out, and the centre too.", "Densities of states are of both spins, and are converged to about 5%, except beside narrow peaks and in dips. Those at the Fermi level are averaged over about 0.1 eV, so beside a steep edge they take in its tail.", "The empty d shell of K isn't projected on, though those of Ca, Sr and Ba are. So the other atoms' figures take in part of that weight, and can read up to about a fifth higher than they would beside one of those three.", "The rest of the states lies in shells that aren't named, such as most elements' outer s, or in no orbital, as between the atoms. Most metals' empty p shells aren't projected on, so their neighbours' counts and shares take in part of that weight.", "The remaining notes are on the crystal's structure and ground state.", "Without a U, r²SCAN can turn an insulating oxide or halide with moments into a metal.", "r²SCAN can give a metal moments that are too large, or that the real one lacks, and can choose the wrong order."], "caution": "The crystal's structure or ground state is in some doubt; see the notes after the results.", "values": {"filled_shells": {"K 3p": {"electrons_per_atom": 6.0, "centre_eV": -12.08, "lower_mark_eV": -12.1, "upper_mark_eV": -12.0}, "Cu 3d": {"electrons_per_atom": 8.8, "centre_eV": -3.95, "lower_mark_eV": -6.5, "upper_mark_eV": -1.9}, "Cd 4d": {"electrons_per_atom": 9.9, "centre_eV": -6.76, "lower_mark_eV": -7.2, "upper_mark_eV": -4.4}, "F 2p": {"electrons_per_atom": 5.7, "centre_eV": -3.86, "lower_mark_eV": -6.3, "upper_mark_eV": -2.2}}, "states_at_the_fermi_level_per_eV_per_atom": 0.22, "mean_states_per_eV_per_atom_in_ranges_from_the_fermi_level": {"−1.5 to 0 eV": 0.075, "−0.3 to 0 eV": 0.11, "0 to 0.3 eV": 0.18, "0 to 1.5 eV": 0.18}, "shares_at_the_fermi_level_percent": {"Cu 3d": 63, "F 2p": 34, "the rest": 3}, "states_at_the_fermi_level_per_eV_per_atom_of_its_element": {"Cu 3d": 0.83, "Cd 4d": 0.0, "F 2p": 0.11}}, "structure": {"cell": {"a": 7.307, "c": 16.87}, "sites": [["K", "6c", 0, 0, 0.3788], ["Cu", "9d", 0.5, 0, 0.5], ["Cd", "3a", 0, 0, 0], ["F", "18h", 0.1289, 0.8711, 0.1669], ["F", "18h", 0.1627, 0.8373, 0.9446]], "relaxed_in": "r²SCAN", "starting_structure": "a calculated one from the Alexandria database"}, "ground_state": {"method": "r²SCAN", "program": "our DFT code", "energy_above_hull_meV_per_atom": 12, "magnetic_order": "ferrimagnetic", "kind_of_order_is_decided_in_this_method": false}, "notes_on_the_results": {"notes": ["Within 1.5 eV of the Fermi level the density of states, per eV and atom and averaged over about 0.1 eV, is highest (0.39) at +0.60 eV. It stays above half of that from +0.48 to +1.03 eV. Within 1.5 eV of the Fermi level it is lowest (0.000) at the upper end of that range.", "The remaining notes are on the crystal's structure and ground state.", "The magnetic order is undecided, since the lowest states are too close to rank with confidence.", "A non-collinear magnetic order, of which none was calculated, is likely to be lower.", "In its magnetic order, a distortion strains the crystal by up to 1.3% and shifts atoms by up to 0.08 Å, which is averaged out in the structure that is given.", "The ground state's Fermi level lies about 0.5 eV above a gap of about 0.4 eV, with 1 electron between them for every 18 atoms."]}, "run_times": {"this_property": ["Our DFT code, r²SCAN single point with density of states (18 atoms, 6×6×6 k-mesh, 11×11×11 k-mesh for the density of states, spin-polarised): 5.8 min on 16 vCPUs (Intel Xeon)."]}}